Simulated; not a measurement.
{"formula": "Ca4PtIn", "space_group": "C2/c", "property": "electric field gradients and quadrupole couplings", "method": {"name": "r²SCAN", "program": "dft", "known_error": "These runs use's own PAW data, which differ from the ground state's."}, "notes": ["The gradients are for atoms at rest. Vzz is the tensor's principal value of largest size. A coupling is the size of eQVzz/h, for the isotope's tabulated quadrupole moment Q (Stone, IAEA, INDC(NDS)-0833, 2021). A site's number counts its element's sites in the structure's order.", "Spin–orbit coupling is left out, which can move the gradients at and beside Pt and In. In our tests it moved some heavy elements' by next to nothing, and Bi's in Bi₂Se₃ by over half.", "We haven't compared a gradient at Pt with measurement, so the known error doesn't cover it."], "caution": "Some of these results are doubtful; see the notes after them.", "structure": {"cell": {"a": 9.146, "b": 13.954, "c": 6.032, "beta": 110.63}, "sites": [["Ca", "8f", 0.1151, 0.17, 0.062], ["Ca", "8f", 0.2099, 0.4293, 0.3517], ["Pt", "4e", 0, 0.0012, 0.25], ["In", "4e", 0, 0.6322, 0.25]], "relaxed_in": "r²SCAN", "starting_structure": "a calculated one from the Alexandria database"}, "values": {"sites": {"Ca1": {"Vzz_1e21_V_per_m2": 2.66, "asymmetry": 0.79, "isotope": "43Ca", "quadrupole_coupling_size_MHz": 2.63, "highest_NQR_line_MHz": 0.526}, "Ca2": {"Vzz_1e21_V_per_m2": -1.27, "asymmetry": 0.83, "isotope": "43Ca", "quadrupole_coupling_size_MHz": 1.25, "highest_NQR_line_MHz": 0.248}, "Pt": {"Vzz_1e21_V_per_m2": -29.2, "asymmetry": 0.02, "Vzz_axis": "along c (towards a neighbouring Pt)"}, "In": {"Vzz_1e21_V_per_m2": -7.28, "asymmetry": 0.69, "isotope": "115In", "quadrupole_coupling_size_MHz": 136, "highest_NQR_line_MHz": 21.8}}}, "ground_state": {"method": "r²SCAN", "program": "dft", "energy_above_hull_meV_per_atom": 57, "magnetic_order": "none"}, "notes_on_the_results": {"notes": ["By Löwdin's projections in the DFT code, Pt's d orbitals hold 9.15 electrons, and dxy + dx²−y² − (dxz + dyz)/2 − dz² is +0.08, with z along the axis of Vzz. These counts move charge from anions to cations, so they compare only between sites with like neighbours, and to about 0.03 electron. A positive imbalance makes Vzz more positive, but uneven p orbitals, which aren't counted, often outweigh it.", "The gradient at Pt is what is left of large parts that cancel.", "At Ca1, Ca2 and In, a coarser mesh of k-points may change the gradient by up to a quarter, or by 0.04 × 10²¹ V/m² where it is small.", "Where the asymmetry is near 1, Vzz's sign and axis say little."]}, "run_times": {"this_property": ["r²SCAN single point with electric field gradients (12 atoms, 528 k-points): 3.6 min on 4 vCPUs (Intel Xeon).", "r²SCAN single point with electric field gradients on a coarser k-mesh as a check (12 atoms, 288 k-points): 63 s on 4 vCPUs (Intel Xeon).", "r²SCAN single point (12 atoms, 288 k-points): 23 s on 16 vCPUs (AMD EPYC).", "Together these used 25 vCPU-minutes."]}}